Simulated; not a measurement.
{"formula": "Al5C3N", "space_group": "P6_3/mmc", "property": "point defect", "of": {"defect": "P on C's site", "site": ["C", "2a", 0, 0, 0]}, "method": {"name": "HSE06 supercell at one k-point, with the atoms held where r²SCAN left them after a search in PBEsol, and corrected for its size", "program": "VASP 6.6.1, with our DFT code for the band gap and the permittivities, and pydefect 0.10.1 for the correction", "known_error": "Twenty donors' levels were 0.13 eV from measured ones on average, but the eight deeper than 0.1 eV were 0.3 off and the worst 1.2."}, "notes": ["Charges from +1 to −1 were calculated, in a supercell of 126 atoms whose images lie 8.8 Å apart. There, at one mean-value k-point, away from Γ, VASP relaxed nine defect structures with PBEsol, and then, with r²SCAN, the best at each charge that the defect held. A relaxation stops, often at its first step in the second functional, once it is predicted to gain under 4 meV more in the first or 8 meV in the second, and that gain is counted. One that runs out of steps may have up to 50 meV left. The size correction (after Kumagai and Oba) uses a static permittivity of 14 to 25 by axis. Of two sites it is on the one that is lowest at a charge of +1, by 0.90 eV in PBEsol. Its other charges were started only there, and on another site its levels may differ.", "Only the nearest neighbours are listed, so longer bonds may be left out.", "The remaining notes are on the crystal's structure and ground state.", "A measured crystal that otherwise matches it is reported with a distortion to a lower symmetry, which the calculated one lacks.", "The gap in r²SCAN is typically 20 to 30% too narrow, by our tests."], "caution": "Some of these results are doubtful; see the notes after them.", "structure": {"cell": {"a": 3.328, "c": 20.806}, "sites": [["Al", "2c", "1/3", "2/3", 0.25], ["Al", "4e", 0, 0, 0.1541], ["Al", "4f", "1/3", "2/3", 0.0479], ["C", "2a", 0, 0, 0], ["C", "4f", "1/3", "2/3", 0.14], ["N", "2b", 0, 0, 0.25]], "relaxed_in": "r²SCAN", "starting_structure": "a measured one from the Crystallography Open Database"}, "values": {"host_band_gap_eV": 2.32, "stable_charges": [1, 0], "transition_levels": [{"charges": "+1/0", "above_valence_band_eV": null, "below_conduction_band_eV": null}]}, "ground_state": {"method": "r²SCAN", "program": "our DFT code", "energy_above_hull_meV_per_atom": 47, "magnetic_order": "none"}, "notes_on_the_results": {"notes": ["VASP then ran HSE06 on three of the defect's structures and on the perfect cell, with the atoms held. Those are the states that were stable in r²SCAN or might become so, and the hybrid hasn't tested any other charge. The valence-band top is the perfect cell's highest level, moved by r²SCAN's step from its k-point to the true top, and the gap of 2.3 eV is HSE06's by our DFT code.", "A carrier that is widely spread in r²SCAN isn't shown to be localised in the hybrid. In so small a cell its exchange with itself and the size correction then make its level too deep, so that isn't settled.", "As the Fermi level rises through the gap, the defect's charge goes from +1 to 0. (+1/0) isn't settled, and came out 2.26 eV above the valence-band top and 0.06 eV below the conduction-band bottom. No negative state was found to be stable in the gap (though the crossing (0/−1) lies only 0.42 eV inside the conduction band).", "Counting from the valence-band top, the study from r²SCAN's energies, in the same gap, has (+1/0) shallow, about 0.017 eV from the conduction-band bottom by a hydrogen-like model.", "At a charge of +1, it has 6 Al at 2.39 Å, where C had 6 Al at 2.16 Å. At a charge of 0, with one unpaired electron, it has 6 Al at 2.39 Å, where C had 6 Al at 2.16 Å.", "At a charge of −1 the extra electrons spread widely from each of the search's usual starting structures that settled in PBEsol, whose conduction band lies too low. So four distorted starting structures were relaxed again at a k-point where that band lies 0.92 eV higher. The lowest structure that kept those electrons localised wasn't the best at that charge back at the usual k-point. A DX centre isn't ruled out.", "The remaining notes are on the crystal's structure and ground state.", "The crystal's relaxation began in space group P6_3mc with 18 atoms in the primitive cell, and ended within 0.03 Å of the higher symmetry of space group P6_3/mmc."]}, "run_times": {"this_property": ["Our DFT code, r²SCAN single point (18 atoms, 98 k-points): 6 s on 4 vCPUs (AMD EPYC).", "Our DFT code, HSE06 single point with band energies (18 atoms, 98 k-points, bands at 1 k-point): 44 s on 16 vCPUs (AMD EPYC).", "Our DFT code, r²SCAN single point with band energies (18 atoms, 162 k-points, bands at 4 k-points): 10 s on 4 vCPUs (AMD EPYC).", "Our DFT code, r²SCAN DFPT Γ-point phonons, permittivity and Born charges with their ground state (18 atoms, 128 k-points, further k-points of its own for the field's response): 25 s on 16 vCPUs (AMD EPYC).", "pydefect, finite-size charge corrections, 13 runs: 2 to 3 s each on 4 vCPUs, summing to 30 s.", "Its runs, timed or not, include those on the perfect crystal, and the semilocal search for the defect's structures."]}}